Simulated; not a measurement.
{"formula": "Hf2ZrFe", "space_group": "Cmcm", "property": "relaxed structure and formation energy", "method": {"name": "r²SCAN", "program": "dft", "known_error": "On magnetic metals in our tests, it missed measured formation enthalpies by 0.08 eV per atom and volumes by 2% on average. Its competing phases and elements may have used any of our builds. Put on one zero, their energies agreed within 0.13 meV per atom in nine of ten, but about one magnetic run in fifty ended in another state."}, "notes": ["A learned potential took the relaxation's first steps, and DFT finished it. No distortion of lower symmetry was looked for, except any that an order of spins or orbitals brings, so the crystal may be unstable against one.", "The values with spin–orbit coupling rest on a further run, with no atom moved and the spins started along c. All the others leave it out.", "The hull is built from a list of measured and predicted phases of these elements, in the same method. Most of those were relaxed by a learned potential and then loosely by DFT, which in a few left the potential's cell as it was.", "In our tests the cohesive energies of 22 transition metals missed by 0.4 eV per atom on average, and a compound carries its elements' errors in proportion.", "The states at the Fermi level are averaged over about 0.1 eV.", "The formation energy is relative to hcp Hf, ω-Zr (lower in r²SCAN than its usual form) and ferromagnetic bcc Fe.", "Our list of phases has no other structure of this formula, so none was compared.", "r²SCAN puts the magnetic metals Cr, Fe and Co too low in energy beside many of their compounds, so one that has been made can seem unstable, most of all where that element is among its competing phases. In our tests, the formation energies of CoSb, Co₂P, Zr₂Co, HfCo₂, FeGe, FeSi and Cr₃Si lay about 0.1 to 0.2 eV per atom above measured ones, but those of Pt's alloys with Cr or Fe (CrPt₃, FePt, FePt₃ and Fe₃Pt) lay about as far below.", "r²SCAN can give a metal moments that are too large, or that the real one lacks, and can choose the wrong order."], "caution": "Some of these results are doubtful; see the notes after them.", "structure": {"cell": {"a": 3.307, "b": 11.078, "c": 8.589}, "sites": [["Hf", "8f", 0, 0.1385, 0.06], ["Zr", "4c", 0, 0.4362, 0.25], ["Fe", "4c", 0, 0.7433, 0.25]], "relaxed_in": "r²SCAN", "before_relaxation": {"source": "a calculated one from the Alexandria database", "space_group": "Cmcm", "cell": {"a": 3.293, "b": 10.897, "c": 8.713}, "sites": [["Hf", "8f", 0, 0.1396, 0.0616], ["Zr", "4c", 0, 0.4282, 0.25], ["Fe", "4c", 0, 0.7374, 0.25]]}}, "values": {"formation_energy_eV_per_atom": -0.016, "energy_above_hull_meV_per_atom": 92, "cohesive_energy_eV_per_atom": 5.79, "band_gap_eV": 0.0, "states_at_fermi_level_per_eV_per_atom": 0.94, "unenhanced_sommerfeld_coefficient_mJ_per_K2_per_mol_of_atoms": 2.22, "density_g_per_cm3": 10.64, "volume_Å3_per_atom": 19.67, "magnetic_order": "antiferromagnetic", "kind_of_order_is_decided_in_this_method": false, "net_moment_μB_per_formula_unit": 0.0, "formation_energy_with_spin_orbit_eV_per_atom": -0.023, "band_gap_with_spin_orbit_eV": 0.0, "states_at_fermi_level_with_spin_orbit_per_eV_per_atom": 0.93, "dimensions_of_bonding": 3, "is_polar": false, "nearest_neighbours_Å": {"Hf–Fe": 2.6, "Zr–Fe": 2.7}, "neighbours": {"Hf": "3 Fe (2 at 2.60 and 1 at 2.97 Å, the nearest two 79° apart), 6 Hf at 3.15 to 3.31 Å and 4 Zr (2 at 3.23 and 2 at 3.24 Å)", "Zr": "2 Fe at 2.70 Å (75° apart), 8 Hf (4 at 3.23 and 4 at 3.24 Å) and 2 Zr at 3.31 Å", "Fe": "6 Hf (4 at 2.60 and 2 at 2.97 Å) and 2 Zr at 2.70 Å"}, "shortest_distances_of_other_pairs_Å": {"Fe–Fe": 3.31}, "lowest_mixture_of_other_formulas": [{"formula": "HfFe2", "space_group": "Fd-3m", "share_of_atoms": 0.375, "formation_energy_eV_per_atom": -0.256, "structure_is_from": "the Materials Project"}, {"formula": "HfZr2", "space_group": "P6/mmm", "share_of_atoms": 0.375, "formation_energy_eV_per_atom": -0.03, "structure_is_from": "OQMD"}, {"formula": "Hf", "share_of_atoms": 0.25}], "energy_above_that_mixture_meV_per_atom": 92}, "notes_on_the_results": {"notes": ["The magnetic order is undecided, since the lowest states are too close to rank with confidence."]}, "run_times": {"relaxation_and_ground_state": ["The learned potential PET-OMat, first guess at the structure, which DFT may not use (8 atoms): 11 s on 4 vCPUs (AMD EPYC).", "r²SCAN single point, 8 runs (8 atoms): from 18 s (288 k-points, light settings) to 50 s (288 k-points, spin-polarised, light settings) on 4 vCPUs (AMD EPYC), summing to 4.6 min.", "r²SCAN single point, 16 runs (spin-polarised): from 20 s (16 atoms, 144 k-points, light settings) to 58 s (32 atoms, 80 k-points, light settings) on 16 vCPUs (AMD EPYC), summing to 9.4 min.", "r²SCAN relaxation, 2 runs (spin-polarised): 29 s (8 atoms, 288 k-points, 6 steps) and 30 s (16 atoms, 144 k-points, 7 steps) on 16 vCPUs (AMD EPYC).", "r²SCAN single point with band energies (16 atoms, 324 k-points, bands at 162 k-points, spin-polarised): 67 s on 16 vCPUs (AMD EPYC).", "r²SCAN single point with density of states (16 atoms, 72 k-points, 576-point k-mesh for the density of states, spin-polarised): 29 s on 16 vCPUs (AMD EPYC).", "r²SCAN+SOC single point with density of states (16 atoms, 72 k-points, 576-point k-mesh for the density of states): 3.0 min on 16 vCPUs (AMD EPYC).", "Together these used 4.3 vCPU-hours."]}}